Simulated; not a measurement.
{"formula": "Tl3In3GeBr8", "space_group": "R-3m", "property": "orbital make-up of the electronic states", "method": {"name": "r²SCAN+rVV10, with Löwdin's projections of the states", "program": "our DFT code", "known_error": "In our tests on 61 crystals, our DFT code and VASP agreed within 0.05 eV on a centre and 1 point on a share nine times in ten, but another choice of orbitals often changes a share by 10 to 60% of itself, and typically moves a centre by 0.1 eV, or by 0.3 for an early metal's d and 0.7 for a metal's p."}, "notes": ["Our DFT code projects the states on free atoms' orbitals, made orthogonal by Löwdin's method, and our own script averages over energy, so counts and shares are approximate.", "A shell's centre is the mean energy of the middle 80% of its filled states, over all its element's atoms, and its marks are the means around their 10% and 90% points. Its count includes its share of the bonds, so a formally empty shell has one too.", "Energies are from the valence-band top, and states are counted down to −17 eV. A shell may have gaps between its marks, so its centre is a mean and needn't be a level. Weight in a distant band can pull a mark far out, and the centre too.", "The shares of the highest filled and the lowest empty state are means over any states that are degenerate with them. Those within 0.3 eV can differ, since a flatter band nearby can outweigh that state.", "The rest of the states lies in shells that aren't named, such as most elements' outer s, or in no orbital, as between the atoms.", "These states are calculated without spin–orbit coupling, which would split Br 4p, In 5p and Tl 6p.", "The remaining notes are on the crystal's structure and ground state.", "Without spin–orbit coupling, the gap in r²SCAN+rVV10 of a halide of Tl or Pb is typically about 10% too narrow.", "With spin–orbit coupling a gap in r²SCAN+rVV10 is usually too narrow, so it needn't be nearer the real one than the gap without."], "values": {"filled_shells": {"Tl 6s": {"electrons_per_atom": 2.0, "centre_eV": -4.36, "lower_mark_eV": -5.5, "upper_mark_eV": -1.3}, "Tl 6p": {"electrons_per_atom": 0.8, "centre_eV": null, "lower_mark_eV": null, "upper_mark_eV": -1.4}, "In 5s": {"electrons_per_atom": 1.9, "centre_eV": -2.59, "lower_mark_eV": -4.6, "upper_mark_eV": -0.4}, "In 5p": {"electrons_per_atom": 0.8, "centre_eV": null, "lower_mark_eV": null, "upper_mark_eV": -2.0}, "Ge 4s": {"electrons_per_atom": 2.0, "centre_eV": -6.71, "lower_mark_eV": -8.7, "upper_mark_eV": -1.0}, "Ge 4p": {"electrons_per_atom": 1.6, "centre_eV": null, "lower_mark_eV": null, "upper_mark_eV": -3.2}, "Br 4p": {"electrons_per_atom": 5.3, "centre_eV": -2.66, "lower_mark_eV": -4.4, "upper_mark_eV": -1.1}}, "shares_within_0.3_eV_of_the_valence_band_top_percent": {"Br 4p": 50, "In 5s": 36, "Tl 6s": 10, "Tl 6p": 2, "In 5p": 1, "the rest": 1}, "shares_within_0.3_eV_of_the_conduction_band_bottom_percent": {"In 5p": 39, "Tl 6p": 32, "Ge 4p": 12, "Br 4p": 3, "the rest": 13}, "shares_of_the_highest_filled_state_percent": {"Br 4p": 50, "In 5s": 36, "Tl 6s": 12, "the rest": 1}, "shares_of_the_lowest_empty_state_percent": {"In 5p": 42, "Tl 6p": 42, "the rest": 16}}, "structure": {"cell": {"a": 9.218, "c": 22.675}, "sites": [["Tl", "9d", 0.5, 0, 0.5], ["In", "9e", 0.5, 0, 0], ["Ge", "3a", 0, 0, 0], ["Br", "6c", 0, 0, 0.2509], ["Br", "18h", 0.1459, 0.8541, 0.0723]], "relaxed_in": "r²SCAN+rVV10", "starting_structure": "a calculated one from the Alexandria database"}, "ground_state": {"method": "r²SCAN+rVV10", "program": "our DFT code", "energy_above_hull_meV_per_atom": 139, "magnetic_order": "none"}, "notes_on_the_results": {"notes": ["Part of Tl 6p lies far down, among the s bands, which pull its lower mark down to −14.9 eV, and can pull its centre too, which comes out at −4.76 eV, so neither is given as a value.", "Part of In 5p lies far down, among the s bands, which pull its lower mark down to −14.9 eV, and can pull its centre too, which comes out at −4.62 eV, so neither is given as a value.", "Part of Ge 4p lies far down, among the s bands, which pull its lower mark down to −13.0 eV, and can pull its centre too, which comes out at −4.44 eV, so neither is given as a value."]}, "run_times": {"this_property": ["Our DFT code, r²SCAN+rVV10 single point with density of states (15 atoms, 4×4×4 k-mesh, 8×8×8 k-mesh for the density of states): 65 s on 16 vCPUs (Intel Xeon)."]}}